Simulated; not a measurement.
{"molecule": "GeI", "what": "The cross section and rate for the ionisation of iodogermylidyne radical by electrons, with its polarisability, in the gas", "formula": "GeI", "about": "Each species is calculated as one molecule in vacuum, in its lowest form found. Molecules are chosen to fill series, and some have never been made.", "series": ["The ions of MI, in the gas", "The ions of GeX, in the gas", "The ions of GeHₙI, in the gas", "The ions of GeMeₙI, in the gas", "The ions of GeFₙI, in the gas", "The ions of GeClₙI, in the gas", "The ions of GeBrₙI, in the gas", "The ions of GeIₙ, in the gas"], "method": {"structure": "The lowest form found of the neutral, a doublet, from starts that the learned potential OrbMol-v2 proposed. It was relaxed in ωB97X-D3(BJ), in PySCF.", "cross_section": "The binary-encounter-Bethe (BEB) model of Kim and Rudd (Phys. Rev. A 50, 3954), a formula with no fitted constant, on the binding and kinetic energies of Hartree–Fock orbitals from PySCF 2.15.1. Those are in def2-TZVP. The level with the largest share (93%) of the orbital that ωB97X-D3(BJ)'s ion lacks is moved to ωB97M-V's vertical ionisation energy, as is any that lies above that, and the others keep Hartree–Fock's energies, which are often too deep. The rates depend strongly on those levels, so they're rougher than the peak. It's the total over all the ions that a collision gives, but leaves out excitation followed by autoionisation. Orbitals of like energies are listed together. Atoms beyond Ne have that basis uncontracted, and SBKJC core potentials, after Huo and Kim (Chem. Phys. Lett. 319, 576). Ionisation from those cores is left out.", "on_G₀W₀'s_levels": "The same sum, on ωB97X-D3(BJ)'s orbitals in that basis, with their binding energies from PySCF's G₀W₀ (density-fitted, by analytic continuation), and with no level moved. Each estimates a band of the photoelectron spectrum, without spin–orbit coupling, though beyond about 20 eV a real band often breaks up into satellites. Levels that DFT puts deeper than 40 eV only keep DFT's energies, and are marked so. A level's make-up is Löwdin's, in the free atoms' orbitals. Each spin has levels of its own, which only roughly stand for the ion's multiplets.", "dipole_and_polarisability": "ωB97M-V without its VV10 term, in PySCF, with all electrons in x2c-TZVPPall and diffuse functions. The polarisability is the electronic part alone, from the dipole in small static fields."}, "checks_against_measurements": ["On 13 measured peak cross sections of main-group molecules (etchants, CO2 and halides of Si, Ga, Ge and Sn), BEB on Hartree–Fock's levels is off by a mean of 1.54 Å² (20.6%), and it misses the limits that were set beforehand (20% in values, 50% in their differences, and 85% of those with the right sign). Its mean signed error is -9.8%, and its largest is 3.71 Å². Its differences between related molecules are 38% off, and 10 of the 11 that are clearly not zero have the right sign. On those 13, BEB on G₀W₀'s levels is off by 22.7%, and misses the limits too. On 7 more (alcohols, oxides of nitrogen and C2H2), which are too few to judge, the two are off by 12.5% and 20.6%, or 16.1% and 19.5% with a rough value for SiMe4.", "The rates, and the cross sections away from the peak, aren't checked.", "On 240 measured photoelectron bands up to 20 eV, of 50 small closed-shell molecules with no metal (matched in order), G₀W₀ is off by a mean of 0.24 eV (1.6%) and at most 1.0 eV, which passes the limit of 3% that was set beforehand. On 58 measured first bands of closed shells, many with heavy atoms, G₀W₀ is off by a mean of 0.15 eV (1.3%) and at most 0.5 eV, which passes the limit of 3% that was set beforehand. Radicals' aren't checked.", "On 16 measured polarisabilities (of hydrides, halides, three metallocenes and OsO4), ωB97M-V is off by a mean of 0.31 Å³ (3.6%), which passes the limit of 6% that was set beforehand, as do its trends. It had no case like this one, so this counts as unchecked."], "vertical_ionisation_energy_eV": {"ωB97M-V": 7.27, "PBE0-D3(BJ)": 7.3, "r²SCAN-D4": 7.34, "B2GP-PLYP-D3(BJ)": 7.19, "CCSD(T)": 7.22}, "Hartree–Fock_orbitals_[binding_eV,kinetic_eV,electrons]": [[7.6, 12.2, 1, "moved to the ionisation energy"], [10.2, 12.4, 3], [10.5, 12.6, 2], [10.9, 11.6, 1], [15.8, 9.7, 1], [17.5, 9.6, 1], [24.4, 9.5, 2]], "BEB_cross_section_Å²": {"8 eV": 0.175, "10 eV": 0.65, "12 eV": 1.93, "15 eV": 3.92, "20 eV": 6.34, "30 eV": 8.8, "50 eV": 9.8, "70 eV": 9.38, "100 eV": 8.39, "200 eV": 5.91, "500 eV": 3.17, "1000 eV": 1.85}, "its_peak": {"eV": 49, "Å²": 9.8}, "BEB_rate_coefficient_for_Maxwellian_electrons_m³_per_s": {"kT = 2 eV": {"value": 1e-15, "with_the_methods'_highest_and_lowest_ionisation_energies": [9.8e-16, 1.1e-15]}, "kT = 3 eV": {"value": 5.6e-15, "with_the_methods'_highest_and_lowest_ionisation_energies": [5.5e-15, 5.8e-15]}, "kT = 5 eV": {"value": 2.6e-14, "with_the_methods'_highest_and_lowest_ionisation_energies": [2.6e-14, 2.6e-14]}, "kT = 10 eV": {"value": 9.9e-14, "with_the_methods'_highest_and_lowest_ionisation_energies": [9.8e-14, 1e-13]}}, "on_G₀W₀'s_levels": {"G₀W₀_levels_[binding_eV,kinetic_eV,electrons,make-up]": [[7.3, 12.1, 1, "81% Ge 4p"], [10.0, 12.4, 1, "93% I 5p"], [10.2, 12.5, 3, "77% I 5p"], [10.4, 11.9, 1, "82% I 5p"], [10.5, 13.2, 1, "54% I 5p, 28% Ge 4p"], [15.2, 9.8, 1, "69% Ge 4s, 23% I 5p"], [16.1, 9.7, 1, "72% Ge 4s"], [21.3, 9.7, 2, "83% I 5s"]], "BEB_cross_section_Å²": {"8 eV": 0.167, "10 eV": 0.642, "12 eV": 2.06, "15 eV": 4.1, "20 eV": 6.64, "30 eV": 9.26, "50 eV": 10.3, "70 eV": 9.81, "100 eV": 8.75, "200 eV": 6.14, "500 eV": 3.29, "1000 eV": 1.92}, "its_peak": {"eV": 48, "Å²": 10.3}, "BEB_rate_coefficient_for_Maxwellian_electrons_m³_per_s": {"kT = 2 eV": 1e-15, "kT = 3 eV": 5.9e-15, "kT = 5 eV": 2.7e-14, "kT = 10 eV": 1e-13}, "agreement": "Its first level, at 7.30 eV, is 1% above ωB97M-V's vertical ionisation energy without its spin–orbit shift. Its peak is 5% above that on Hartree–Fock's levels, and its rate at kT = 3 eV is 5% above theirs."}, "in_ωB97M-V": {"dipole_moment_D": 1.51, "mean_polarisability_Å³": 10.9}, "atoms_in_ωB97X-D3(BJ)_Å": "Ge 0.000 0.000 0.000; I 1.852 -0.420 -1.619", "run_times": ["ωB97X-D3(BJ) relaxations of a neutral species, with its vibrations, and its single points in four functionals and with spin–orbit coupling, and its ions at that structure, its Hartree–Fock orbitals and its dipole in small fields, in PySCF (2 atoms): 172 s on 4 vCPUs (Intel Xeon).", "ωB97X-D3(BJ) single points of a neutral and its cation, with the neutral's Hartree–Fock orbitals and G0W0 levels, in PySCF (2 atoms): 22 s on 4 vCPUs (AMD EPYC)."]}